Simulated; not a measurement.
{"formula": "Tb3Au5Zn", "space_group": "Cmcm", "property": "orbital make-up of the electronic states", "method": {"name": "r²SCAN, with Löwdin's projections of the states", "program": "our DFT code", "known_error": "In our tests on 61 crystals, our DFT code and VASP agreed within 0.05 eV on a centre and 1 point on a share nine times in ten, but another choice of orbitals often changes a share by 10 to 60% of itself, and typically moves a centre by 0.1 eV, or by 0.3 for an early metal's d and 0.7 for a metal's p."}, "notes": ["Our DFT code projects the states on free atoms' orbitals, made orthogonal by Löwdin's method, and our own script averages over energy, so counts and shares are approximate.", "A shell's centre is the mean energy of the middle 80% of its filled states, over all its element's atoms, and its marks are the means around their 10% and 90% points. Its count includes its share of the bonds, so a formally empty shell has one too.", "In our tests against measurement (in arXiv:1505.05245 and arXiv:2007.11150), r²SCAN put the d states of Zn and Cd 1.6 to 3.2 eV too high.", "Energies are from the Fermi level, and states are counted down to −12 eV, or −17 for Tb 5d and Zn 3d. A shell may have gaps between its marks, so its centre is a mean and needn't be a level. Weight in a distant band can pull a mark far out, and the centre too.", "Densities of states are of both spins, and are converged to about 5%, except beside narrow peaks and in dips. Those at the Fermi level are averaged over about 0.1 eV, so beside a steep edge they take in its tail.", "The rest of the states lies in shells that aren't named, such as most elements' outer s, or in no orbital, as between the atoms. Most metals' empty p shells aren't projected on, so their neighbours' counts and shares take in part of that weight.", "The d shell of Tb is wide enough to take in part of the neighbours' states, so its weight in the filled states and at the Fermi level can be too high.", "These states are calculated without spin–orbit coupling, which would split Au 5d.", "The remaining notes are on the crystal's structure and ground state.", "Tb is calculated as trivalent, with its 4f electrons held in the core, so their moment and levels are left out. Its PAW file is pslibrary's, regenerated with an added f projector that was set by agreement with VASP.", "The ground state's values with spin–orbit coupling are our DFT code's without it, plus the changes that VASP finds in r²SCAN, since our DFT code can't add it with our PAW files that hold 4f electrons in the core."], "values": {"filled_shells": {"Tb 5d": {"electrons_per_atom": 2.3, "centre_eV": -2.8, "lower_mark_eV": -6.2, "upper_mark_eV": -0.2}, "Au 5d": {"electrons_per_atom": 9.6, "centre_eV": -5.02, "lower_mark_eV": -6.1, "upper_mark_eV": -3.7}, "Zn 3d": {"electrons_per_atom": 10.0, "centre_eV": -7.61, "lower_mark_eV": -7.8, "upper_mark_eV": -6.5}}, "states_at_the_fermi_level_per_eV_per_atom": 0.64, "mean_states_per_eV_per_atom_in_ranges_from_the_fermi_level": {"−1.5 to 0 eV": 0.41, "−0.3 to 0 eV": 0.63, "0 to 0.3 eV": 0.58, "0 to 1.5 eV": 0.46}, "shares_at_the_fermi_level_percent": {"Tb 5d": 59, "Au 5d": 5, "the rest": 36}, "states_at_the_fermi_level_per_eV_per_atom_of_its_element": {"Tb 5d": 1.12, "Au 5d": 0.06, "Zn 3d": 0.009}}, "structure": {"cell": {"a": 7.41, "b": 14.999, "c": 13.38}, "sites": [["Tb", "4c", 0, 0.0748, 0.25], ["Tb", "4c", 0, 0.6782, 0.25], ["Tb", "8f", 0, 0.1184, 0.55], ["Tb", "8f", 0, 0.3699, 0.0374], ["Au", "8g", 0.1912, 0.8732, 0.25], ["Au", "16h", 0.2133, 0.2166, 0.1031], ["Au", "16h", 0.2152, 0.4722, 0.6055], ["Zn", "4c", 0, 0.2816, 0.25], ["Zn", "4c", 0, 0.4662, 0.25]], "relaxed_in": "r²SCAN", "starting_structure": "a calculated one from the Materials Project"}, "ground_state": {"method": "r²SCAN", "program": "our DFT code", "energy_above_hull_meV_per_atom": 4, "magnetic_order_without_4f_moments": "none"}, "notes_on_the_results": {"notes": ["Within 1.5 eV of the Fermi level the density of states, per eV and atom and averaged over about 0.1 eV, is highest (0.65) at −0.15 eV. Within 1.5 eV of the Fermi level it is lowest (0.25) at the lower end of that range."]}, "run_times": {"this_property": ["Our DFT code, r²SCAN single point with density of states (36 atoms, 108 k-points, 500-point k-mesh for the density of states): 3.2 min on 16 vCPUs (AMD EPYC)."]}}